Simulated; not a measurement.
{"formula": "HfCuSi", "space_group": "Pnma", "property": "surface energy and work function", "of": {"face": "(0 0 1)", "termination": "Cu, with Si at 0.18 Å beneath it as cut"}, "method": {"name": "r²SCAN on a slab", "program": "dft", "known_error": "In our r²SCAN tests, work functions were 0.2 eV too low on average and up to 0.7 (37 faces of 16 crystals), and five elements' mean surface energies within 21% of measurement; compounds' are untested."}, "notes": ["The surface stress is rough: in our test on one face of a metal, it went from 0.8 to 1.9 N/m with the mesh and the thickness.", "The slab is bare and stoichiometric. A learned potential (PET-OMat) chose its cut and starting positions, from which r²SCAN relaxed it. A reconstruction may have been missed, and no other thickness was tried.", "The values leave out spin–orbit coupling."], "values": {"surface_energy_J_per_m2": 2.07, "work_function_eV": 4.56, "tensile_surface_stress_averaged_over_directions_N_per_m": 1.9, "outer_atoms_move_out_from_slab_middle_A": {"Cu": -0.08}}, "structure": {"cell": {"a": 6.418, "b": 3.881, "c": 7.216}, "sites": [["Hf", "4c", 0.0096, 0.25, 0.1927], ["Cu", "4c", 0.1697, 0.25, 0.5769], ["Si", "4c", 0.2796, 0.25, 0.8987]], "relaxed_in": "r²SCAN", "starting_structure": "a calculated one from the Materials Project", "slab": {"atoms": 24, "thickness_A": 14.4, "surface_cell": {"a": 3.88, "b": 6.42, "gamma": 90.0}}}, "ground_state": {"method": "r²SCAN", "program": "dft", "energy_above_hull_meV_per_atom": 0, "magnetic_order": "none"}, "notes_on_the_results": {"notes": ["The cut breaks 16.1 Cu–Si (2.35 Å), 16.1 Hf–Cu (2.92 to 2.96 Å), 8.0 Hf–Hf (3.39 Å) and 8.0 Hf–Si (2.74 Å) bonds per nm², for the two new faces together."]}, "run_times": {"this_property": ["The learned potential PET-OMat, first guess at the structure, which DFT may not use (12 atoms): 28 s on 4 vCPUs (AMD EPYC).", "The learned potential PET-OMat, screening and relaxations of candidate slabs, 3 runs (at most 112 atoms): from 42 s (1 face) to 3.1 min (13 faces) on 16 vCPUs, summing to 4.6 min.", "r²SCAN relaxation in a fixed cell (60 atoms, 20 k-points, cell with vacuum, 7 steps): 90 s on 16 vCPUs (AMD EPYC).", "r²SCAN single point (60 atoms, 48 k-points, cell with vacuum): 2.7 min on 16 vCPUs (AMD EPYC).", "r²SCAN single point, 2 runs (12 atoms): 93 s (1,134 k-points) and 2.9 min (1,296 k-points) on 4 vCPUs (Intel Xeon).", "r²SCAN relaxation in a fixed cell, 2 runs (24 atoms, cell with vacuum): 34 s (60 k-points, 4 steps) and 49 s (50 k-points, 6 steps) on 16 vCPUs (AMD EPYC).", "r²SCAN single point, 3 runs: from 21 s (12 atoms, 1,232 k-points) to 55 s (24 atoms, 112 k-points, cell with vacuum) on 16 vCPUs (AMD EPYC), summing to 1.8 min.", "Together these used 3.5 vCPU-hours.", "These runs were for 3 cuts of its faces together."]}}